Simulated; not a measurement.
{"film": "organosilicate glass (SiCOH) with CH₂ as a quarter of its bridges", "guest": "Cu", "charge": "+1", "method": "Plane-wave PAW DFT in our DFT code, at Γ, in fixed periodic cells with one added atom of the guest. Many starts were proposed by a learned potential, and r²SCAN found every structure here, with a cutoff of 330 eV, coarse grids and a held total spin. Energies are single points at those structures, with a free spin and the program's search for lower electronic states, in r²SCAN, r²SCAN+rVV10 and PBEsol at 570 eV, and in HSE06 and DD-PBE0 at 510 eV. (The cutoffs are smooth, and the program's warnings quote their upper ends, 10% higher.) Another method may prefer another site, spin or path than r²SCAN's. DD-PBE0 is PBE0 with 1/ε∞ of exact exchange, here 0.44. A full shell with a wide gap was tested for a magnetic state only in r²SCAN. There is no spin–orbit coupling, and no thermal or zero-point term. A cell's highest filled and lowest empty Kohn–Sham levels are given where they lie at the guest, shifted for its images, which can put them outside the gap.", "cells": "The film is modelled by 5 periodic cells, with no surface, which were chosen from 12 for a low energy and a wide gap. Each was built from chosen groups, with no dangling bond, by Wooten, Winer and Weaire's bond switching on our own rough springs, at a chosen 1.75 g/cm³, so its chemistry is assumed, and a deposited film has more defects. The learned potential PET-MAD-S 1.6 then relaxed each, with or without a brief anneal, and kept whichever of 50 or more local disturbances lowered it, and r²SCAN+rVV10 relaxed it to zero stress. This record uses 3 of them.", "check_against_measurements": "This film and charge haven't been checked. In the method's main check, which it missed, singly charged ions' barriers in SiO₂ and As₂Se₃ were about a quarter too low. Six looser comparisons were from 56% too low to 31% too high, and four disputed or doubtful measurements were missed by factors of 2 to 9.", "known_errors": "Cells' barriers scatter by a median 21% of their mean. A missed chain leaves a barrier too high, and a missed site too low. Searched twice as hard from another seed, 11 barriers under 2.8 eV moved by a mean of 7% (37% at worst). Higher ones are usually too high: 11 moved by a mean of 12% (39% at worst), mostly downwards. The RPA, at r²SCAN's structures, differed from 113 full shells' barriers by a mean of 4%, and VASP's r²SCAN from 14 barriers by 1%. In cells four times as large, 9 barriers at charge +1 moved by a mean of 1.4%, and 3 other saddles weren't found again. Real films have rarer and deeper traps, and other defects, than a few small cells do.", "film_alone": {"atoms_in_a_cell": {"Si": 32, "C": 16, "O": 48, "H": 32}, "density_g_per_cm3": 1.85, "r²SCAN_permittivity_at_Γ_as_a_median_of_three_cells": {"static": 3.51, "optical": 2.25}, "gap_at_Γ_eV": {"r²SCAN": 5.6, "r²SCAN+rVV10": 5.43, "PBEsol": 5.04, "HSE06": 6.34, "DD-PBE0": 8.67}}, "definitions": "A cell's barrier is the highest top on the lowest chain of hops found that takes the guest from its lowest site to a site at least 10 Å away, and counts from the lowest site. The search, in r²SCAN, pulled the guest from the low sites in many directions, ran elastic bands between some of them, converged the saddles that mattered, and relaxed to both sides of each. The other methods were run only at the first site and r²SCAN's one or two highest tops, so they can miss their own highest. It's that atom's own barrier, with no field and no other defect. The charge is the whole cell's, and the barrier has no correction for its images. The film's strain energy is that of its atoms as they stand, with the guest taken away, over the untouched film. Its lasting change compares the last site with the first, each emptied and relaxed. Two of the film's atoms count as bonded up to 0.33 Å over their covalent radii's sum, unless both are Si, Ge, B or P and they share two or more N, O or C neighbours. A bond is listed as broken or made only if their distance also changes by over 0.5 Å, and a metal's contacts with metals, Si or Ge aren't listed.", "this_charge's_mean_energy_over_the_stablest_at_mid-gap_eV": {"r²SCAN": 0.0, "HSE06": 0.0}, "mean_barrier_eV": {"r²SCAN": 0.77, "r²SCAN+rVV10": 0.79, "PBEsol": 0.73, "HSE06": 0.74, "DD-PBE0": 0.76}, "methods_spread_percent_of_r²SCAN's": 8, "methods_agree_on_the_cells'_order": true, "rates": {"about": "log₁₀ of the rate a second of such a move, from each method's mean barrier, with an assumed prefactor of 10¹³ a second, no field, and the film and the charge unchanged. An error of 0.2 eV is 1.5 powers of ten at 400 °C.", "100 °C": {"r²SCAN": 2.6, "r²SCAN+rVV10": 2.3, "PBEsol": 3.1, "HSE06": 3.0, "DD-PBE0": 2.7, "r²SCAN's_slowest_and_fastest_cells": [1.2, 3.7]}, "400 °C": {"r²SCAN": 7.2, "r²SCAN+rVV10": 7.1, "PBEsol": 7.5, "HSE06": 7.5, "DD-PBE0": 7.3, "r²SCAN's_slowest_and_fastest_cells": [6.5, 7.8]}}, "by_cell": {"cell 1": {"search": "198 pulls and 12 bands met 43 sites and 17 converged saddles, in 6,192 force calls, of which the last 3,613 gained little or nothing.", "barrier_eV": {"r²SCAN": 0.76, "r²SCAN+rVV10": 0.78, "PBEsol": 0.72, "HSE06": 0.71, "DD-PBE0": 0.71, "RPA on r²SCAN's orbitals, at Γ only, with a screening cutoff of 400 eV": 0.88}, "r²SCAN": {"lowest_site": {"film's_bonds_changed": "none", "neighbours_Å": "O 1.91, O 1.93, O 2.55", "guest's_Bader_charge_e": 0.73, "cell's_moment_μB": 0, "highest_filled_level": {"over_the_film's_valence_edge_eV": -0.01, "share_on_the_guest": 0.86}, "lowest_empty_level": {"over_the_film's_valence_edge_eV": 4.1, "share_on_the_guest": 0.37}, "film's_strain_energy_eV": 0.53, "atoms_within_3.6_Å_of_the_guest_xyz": "O -0.73 -1.71 0.46; O 0.79 1.75 -0.11; O -0.05 1.21 2.24; Si 0.51 2.46 1.40; H 2.02 -2.14 0.38; Si -0.10 -3.00 -0.47; Si -2.04 -1.74 1.51; H -2.33 1.77 -1.16; O -1.68 -0.75 2.74; O -2.00 -0.75 -2.55; O -0.35 -2.66 -2.01; H -0.98 2.63 -1.86; Si 1.92 2.56 -1.10; C 1.68 -3.10 -0.01; O -3.28 -1.19 0.63; C -1.91 2.13 -2.12; Si -1.16 0.69 3.33"}, "highest_top": {"distance_from_the_lowest_site_Å": 8.9, "film's_bonds_changed_since_then": "none", "neighbours_Å": "H 1.90, O 1.99, O 2.00, H 2.10, O 2.49", "guest's_Bader_charge_e": 0.73, "cell's_moment_μB": 0, "highest_filled_level": {"over_the_film's_valence_edge_eV": 0.15, "share_on_the_guest": 0.83}, "lowest_empty_level": {"over_the_film's_valence_edge_eV": 3.86, "share_on_the_guest": 0.26}, "film's_strain_energy_eV": 0.52, "atoms_within_3.6_Å_of_the_guest_xyz": "H 0.96 0.83 -1.42; O -1.60 1.06 0.53; O 0.38 -1.96 0.13; H 1.03 0.79 1.65; O -1.21 -1.23 -1.80; C 0.65 0.63 -2.47; C 0.38 0.80 2.55; Si -1.43 0.84 2.17; Si -0.14 -2.40 -1.39; Si -1.13 0.17 -2.68; O -2.18 1.23 -1.99; Si -2.84 1.42 -0.52; Si 0.85 -2.78 1.49; O -2.18 -0.56 2.45; O 0.29 -2.00 2.79; H 0.87 1.59 -2.96; H 0.64 1.74 3.05"}, "hops": [{"top_eV": 0.68, "neighbours_at_the_top_Å": "H 1.76, H 1.76, O 2.03, O 2.19", "next_site_eV": 0.38, "neighbours_there_Å": "O 1.87, O 1.93, O 2.45", "guest_moves_Å": 5.4, "film's_largest_move_Å": 0.4, "lesser_sites_passed": 3}, {"top_eV": 0.75, "neighbours_at_the_top_Å": "H 1.92, O 2.07, O 2.40, O 2.44, O 2.50, Si 2.62", "next_site_eV": 0.42, "neighbours_there_Å": "O 2.05, O 2.05, O 2.39, O 2.46", "guest_moves_Å": 4.0, "film's_largest_move_Å": 0.5}, {"top_eV": 0.76, "neighbours_at_the_top_Å": "H 1.90, O 1.99, O 2.00, H 2.10, O 2.49", "next_site_eV": 0.2, "neighbours_there_Å": "O 1.92, O 1.92, H 2.10, O 2.56", "guest_moves_Å": 4.0, "film's_largest_move_Å": 0.2, "lesser_sites_passed": 2}], "film's_bonds_changed_at_the_end": "none", "lasting_change_in_the_film_eV": 0.0}}, "cell 2": {"search": "173 pulls and 30 bands met 49 sites and 18 converged saddles, in 6,879 force calls, of which the last 3,698 gained little or nothing.", "barrier_eV": {"r²SCAN": 0.87, "r²SCAN+rVV10": 0.88, "PBEsol": 0.91, "HSE06": 0.82, "DD-PBE0": 0.89}, "r²SCAN": {"lowest_site": {"film's_bonds_changed": "none", "neighbours_Å": "O 1.88, O 1.91", "guest's_Bader_charge_e": 0.71, "cell's_moment_μB": 0, "highest_filled_level": {"over_the_film's_valence_edge_eV": -0.29, "share_on_the_guest": 0.83}, "film's_strain_energy_eV": 0.53, "atoms_within_3.6_Å_of_the_guest_xyz": "O 1.26 -0.22 -1.38; O -1.37 0.39 1.27; O 0.84 0.95 2.31; Si -0.70 1.32 2.49; O -2.78 -0.53 -0.65; H -0.83 1.25 -2.49; Si 0.46 -0.82 -2.77; Si -2.84 0.56 0.51; Si 2.86 -0.33 -0.84; C -1.07 0.26 -2.90; C 3.10 1.03 0.40; Si 2.45 0.73 2.14; H 1.19 3.13 -0.10; O 0.11 -2.36 -2.40; O 2.99 -1.76 -0.06; H 2.84 2.01 -0.01; Si -2.68 -0.42 -2.29; O -2.95 2.05 -0.11"}, "highest_top": {"distance_from_the_lowest_site_Å": 1.6, "film's_bonds_changed_since_then": "none", "neighbours_Å": "O 2.16, O 2.21, O 2.41", "guest's_Bader_charge_e": 0.77, "cell's_moment_μB": 0, "highest_filled_level": {"over_the_film's_valence_edge_eV": 0.2, "share_on_the_guest": 0.9}, "lowest_empty_level": {"over_the_film's_valence_edge_eV": 2.84, "share_on_the_guest": 0.58}, "film's_strain_energy_eV": 0.47, "atoms_within_3.6_Å_of_the_guest_xyz": "O -0.15 -0.67 -2.05; O 0.96 1.51 -1.30; H 0.55 -2.27 0.27; O 2.40 -0.13 0.10; Si 0.17 0.87 -2.63; Si 2.51 1.32 -0.73; O -1.75 1.88 1.48; C 0.21 -3.01 -0.47; Si 0.26 -2.28 -2.17; O -3.02 1.02 -0.56; Si 2.89 -0.44 1.64; H -0.81 -3.28 -0.20; O 2.30 0.75 2.54; O 0.54 2.58 2.36; O 2.22 -1.85 2.06"}, "hops": [{"top_eV": 0.87, "neighbours_at_the_top_Å": "O 2.16, O 2.21, O 2.41", "next_site_eV": 0.45, "neighbours_there_Å": "H 1.73, O 1.92, O 2.49, Si 2.51", "guest_moves_Å": 3.4, "film's_largest_move_Å": 0.9}, {"top_eV": 0.87, "neighbours_at_the_top_Å": "H 1.68, O 1.98, O 2.58", "next_site_eV": 0.46, "neighbours_there_Å": "H 1.68, O 1.87", "guest_moves_Å": 3.0, "film's_largest_move_Å": 1.1, "lesser_sites_passed": 2}, {"top_eV": 0.76, "neighbours_at_the_top_Å": "H 1.68, O 1.97", "next_site_eV": 0.07, "neighbours_there_Å": "O 1.90, O 1.91", "guest_moves_Å": 2.4, "film's_largest_move_Å": 0.6}, {"top_eV": 0.6, "neighbours_at_the_top_Å": "H 1.73, O 2.05, O 2.41, O 2.42, Si 2.59", "next_site_eV": 0.38, "neighbours_there_Å": "H 1.66, O 2.06, O 2.11, O 2.44", "guest_moves_Å": 2.5, "film's_largest_move_Å": 0.4}, {"top_eV": 0.75, "neighbours_at_the_top_Å": "H 1.70, O 2.19, O 2.22, O 2.29", "next_site_eV": 0.67, "neighbours_there_Å": "H 1.84, O 2.02, H 2.21, O 2.30", "guest_moves_Å": 2.1, "film's_largest_move_Å": 0.5}], "film's_bonds_changed_at_the_end": "none", "lasting_change_in_the_film_eV": 0.0}}, "cell 3": {"search": "164 pulls and 10 bands met 39 sites and 12 converged saddles, in 5,106 force calls, of which the last 3,706 gained little or nothing.", "barrier_eV": {"r²SCAN": 0.69, "r²SCAN+rVV10": 0.7, "PBEsol": 0.56, "HSE06": 0.69, "DD-PBE0": 0.68}, "r²SCAN": {"lowest_site": {"film's_bonds_changed": "none", "neighbours_Å": "O 1.91, O 1.93", "guest's_Bader_charge_e": 0.73, "cell's_moment_μB": 0, "highest_filled_level": {"over_the_film's_valence_edge_eV": -0.16, "share_on_the_guest": 0.86}, "film's_strain_energy_eV": 0.6, "atoms_within_3.6_Å_of_the_guest_xyz": "O 0.38 0.58 -1.78; O -0.16 -0.40 1.88; O 2.01 -1.61 1.30; O -2.06 1.44 -1.48; O -2.64 -0.49 1.25; H 2.86 0.83 -0.30; Si -1.70 -0.08 2.48; Si -0.76 1.66 -2.42; Si 1.24 -1.02 2.59; Si 1.87 0.09 -2.44; C 2.99 -0.04 -0.96; O -0.04 -2.90 -1.60; Si 3.04 -1.64 0.00; H 0.71 3.15 -1.35"}, "highest_top": {"distance_from_the_lowest_site_Å": 8.7, "film's_bonds_changed_since_then": "none", "neighbours_Å": "O 1.90, O 1.97, H 2.15, O 2.36", "guest's_Bader_charge_e": 0.72, "cell's_moment_μB": 0, "highest_filled_level": {"over_the_film's_valence_edge_eV": 0.22, "share_on_the_guest": 0.85}, "film's_strain_energy_eV": 0.78, "atoms_within_3.6_Å_of_the_guest_xyz": "O -0.18 1.49 -1.16; O -1.15 -1.13 1.13; H 1.01 1.02 1.60; O 0.88 -2.19 0.04; Si 0.66 0.79 -2.41; C 0.71 0.57 2.56; Si -1.02 -0.17 2.53; Si -0.60 -2.63 0.65; H 0.34 -1.66 -2.31; O 2.16 0.62 -1.88; C -0.04 -0.83 -2.90; Si -1.53 2.45 -1.12; O -2.53 1.78 -0.05; H -1.13 -0.84 -2.85; O -2.08 1.04 2.43"}, "hops": [{"top_eV": 0.31, "top_is": "the highest point of a pull or a band, as no saddle converged", "neighbours_at_the_top_Å": "O 2.09, O 2.11, O 2.42", "next_site_eV": 0.13, "neighbours_there_Å": "O 2.00, O 2.06", "guest_moves_Å": 1.4, "film's_largest_move_Å": 0.2, "lesser_sites_passed": 2}, {"top_eV": 0.48, "neighbours_at_the_top_Å": "H 1.65, O 1.97", "next_site_eV": 0.31, "neighbours_there_Å": "O 2.15, O 2.16, H 2.17, O 2.20, O 2.31", "guest_moves_Å": 4.1, "film's_largest_move_Å": 0.7, "lesser_sites_passed": 2}, {"top_eV": 0.6, "neighbours_at_the_top_Å": "O 2.16, O 2.17, O 2.30", "next_site_eV": 0.18, "neighbours_there_Å": "H 1.73, H 1.97, O 2.04, O 2.13", "guest_moves_Å": 3.3, "film's_largest_move_Å": 0.6, "lesser_sites_passed": 2}, {"top_eV": 0.28, "neighbours_at_the_top_Å": "H 1.67, O 2.20, O 2.21, H 2.21, O 2.32", "next_site_eV": 0.09, "neighbours_there_Å": "O 1.98, O 2.04, H 2.08, O 2.50, O 2.54", "guest_moves_Å": 1.9, "film's_largest_move_Å": 1.0}, {"top_eV": 0.69, "neighbours_at_the_top_Å": "O 1.90, O 1.97, H 2.15, O 2.36", "next_site_eV": 0.54, "neighbours_there_Å": "O 1.83, O 1.85", "guest_moves_Å": 3.3, "film's_largest_move_Å": 0.4, "lesser_sites_passed": 1}, {"top_eV": 0.64, "neighbours_at_the_top_Å": "O 1.89, O 2.04, O 2.19", "next_site_eV": 0.56, "neighbours_there_Å": "O 1.91, O 1.98, O 2.46", "guest_moves_Å": 1.5, "film's_largest_move_Å": 0.5}], "film's_bonds_changed_at_the_end": "none", "lasting_change_in_the_film_eV": 0.0}}}, "run_times": ["further relaxations at one charge, in r²SCAN at the searches' cutoff, in our DFT code, 3 runs (129 atoms): 67 to 73 s each on one H200.", "a stretch of the search for hops, in r²SCAN at the searches' cutoff, in our DFT code, 3 runs (129 atoms): 582 to 868 s each on one H200.", "single points in r²SCAN, with the search for lower states, in our DFT code, 8 runs (128 to 129 atoms): 158 to 436 s each on 8 vCPUs (AMD EPYC).", "single points in r²SCAN, then r²SCAN+rVV10, then PBEsol, with the search for lower states, in our DFT code, 9 runs (129 atoms): 95 to 183 s each on 8 vCPUs (AMD EPYC).", "single points in HSE06, then DD-PBE0, with the search for lower states, in our DFT code, 9 runs (129 atoms): 15 to 25 s each on one H200.", "relaxations of the film with the guest taken out, in r²SCAN at the searches' cutoff, in our DFT code, 3 runs (128 atoms): 96 to 209 s each on 4 vCPUs (AMD EPYC, Intel Xeon).", "single point with r²SCAN, then the RPA, in our DFT code, 3 runs (129 atoms): 55 to 59 s each on one H200.", "bands that could complete a lower chain, in r²SCAN at the searches' cutoff, in our DFT code (129 atoms): 26 s on one H100."]}